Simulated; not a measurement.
{"formula": "Hf2Ni4ZnIn", "space_group": "P-3m1", "property": "electric field gradients and quadrupole couplings", "method": {"name": "r²SCAN", "program": "our DFT code", "known_error": "In our tests on 74 crystals, 83 quadrupole couplings of various elements lay typically 10% from the measured ones, and within 25% four times in five, though small ones can be far off."}, "notes": ["The gradients are for atoms at rest. Vzz is the tensor's principal value of largest size. A coupling is the size of eQVzz/h, for the isotope's tabulated quadrupole moment Q (Stone, IAEA, INDC(NDS)-0833, 2021). A site's number counts its element's sites in the structure's order.", "Spin–orbit coupling is left out, which can move the gradients at and beside Hf and In. In our tests it moved some heavy elements' by next to nothing, and Bi's in Bi₂Se₃ by over half."], "caution": "Some of these results are doubtful; see the notes after them.", "structure": {"cell": {"a": 4.162, "c": 7.939}, "sites": [["Hf", "2d", "1/3", "2/3", 0.2421], ["Ni", "2d", "1/3", "2/3", 0.597], ["Ni", "2d", "1/3", "2/3", 0.9154], ["Zn", "1a", 0, 0, 0], ["In", "1b", 0, 0, 0.5]], "relaxed_in": "r²SCAN", "starting_structure": "a calculated one from the Open Quantum Materials Database"}, "values": {"sites": {"Hf": {"Vzz_1e21_V_per_m2": -11.1, "asymmetry": 0.0, "isotope": "177Hf", "quadrupole_coupling_size_MHz": 907, "highest_NQR_line_MHz": 194}, "Ni1": {"Vzz_1e21_V_per_m2": -3.87, "asymmetry": 0.0, "isotope": "61Ni", "quadrupole_coupling_size_MHz": 15.1, "highest_NQR_line_MHz": 7.57}, "Ni2": {"Vzz_1e21_V_per_m2": -3.85, "asymmetry": 0.0, "isotope": "61Ni", "quadrupole_coupling_size_MHz": 15.1, "highest_NQR_line_MHz": 7.53}, "Zn": {"Vzz_1e21_V_per_m2": 7.94, "asymmetry": 0.0, "isotope": "67Zn", "quadrupole_coupling_size_MHz": 23.4, "highest_NQR_line_MHz": 7.03}, "In": {"Vzz_1e21_V_per_m2": 19.2, "asymmetry": 0.0, "Vzz_axis": "along c", "isotope": "115In", "quadrupole_coupling_size_MHz": 358, "highest_NQR_line_MHz": 59.6}}}, "ground_state": {"method": "r²SCAN", "program": "our DFT code", "energy_above_hull_meV_per_atom": 44, "magnetic_order": "none"}, "notes_on_the_results": {"notes": ["By Löwdin's projections, In's p orbital along the axis of Vzz holds 0.86 electrons, and the two across it 0.96 each on average. These counts move charge from anions to cations, so they compare only between sites with like neighbours, and to about 0.03 electron. In our tests an imbalance of under 0.2 electron followed the gradient poorly.", "The gradient at Ni1 and Ni2 is less sure than the known error says. In our repeats of gradients over 0.3 × 10²¹ V/m² that passed our other checks, our DFT code's and VASP's sizes differed by over a quarter at 17 of 48 sites of Ni and 12 of 44 of Ir, against 4% of all others.", "At Hf, Ni1, Ni2 and Zn, a coarser mesh of k-points may change the gradient by up to a quarter, or by 0.04 × 10²¹ V/m² where it is small."]}, "run_times": {"this_property": ["Our DFT code, r²SCAN single point with electric field gradients, 2 runs (8 atoms): 19 s (1,800 k-points) and 41 s (4,400 k-points) on 16 vCPUs (AMD EPYC).", "Our DFT code, r²SCAN single point (8 atoms, 972 k-points): 42 s on 4 vCPUs (AMD EPYC).", "Together these used 19 vCPU-minutes."]}}